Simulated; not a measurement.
{"formula": "Mn2Fe3Al4", "space_group": "P-3m1", "property": "relaxed structure and formation energy", "method": {"name": "r²SCAN", "program": "dft", "known_error": "On magnetic metals in our tests, it missed measured formation enthalpies by 0.08 eV per atom and volumes by 2% on average. Its competing phases and elements may have used any of our builds. Put on one zero, their energies agreed within 0.13 meV per atom in nine of ten, but about one magnetic run in fifty ended in another state."}, "notes": ["A learned potential took the relaxation's first steps, and DFT finished it. No distortion of lower symmetry was looked for, except any that an order of spins or orbitals brings, so the crystal may be unstable against one.", "The hull is built from a list of measured and predicted phases of these elements, in the same method. Most of those were relaxed by a learned potential and then loosely by DFT, which in a few left the potential's cell as it was.", "In our tests the cohesive energies of 22 transition metals missed by 0.4 eV per atom on average, and a compound carries its elements' errors in proportion.", "The states at the Fermi level are averaged over about 0.1 eV.", "A label such as Fe1 counts that element's sites, in the structure's order.", "The formation energy is relative to antiferromagnetic δ-Mn (lower in r²SCAN than its usual form), ferromagnetic bcc Fe and fcc Al.", "Our list of phases has no other structure of this formula, so none was compared.", "r²SCAN puts the magnetic metals Cr, Fe and Co too low in energy beside many of their compounds, so one that has been made can seem unstable, most of all where that element is among its competing phases. In our tests, the formation energies of CoSb, Co₂P, Zr₂Co, HfCo₂, FeGe, FeSi and Cr₃Si lay about 0.1 to 0.2 eV per atom above measured ones, but those of Pt's alloys with Cr or Fe (CrPt₃, FePt, FePt₃ and Fe₃Pt) lay about as far below.", "r²SCAN can give a metal moments that are too large, or that the real one lacks, and can choose the wrong order."], "values": {"formation_energy_eV_per_atom": -0.228, "energy_above_hull_meV_per_atom": 49, "cohesive_energy_eV_per_atom": 4.1, "band_gap_eV": 0.0, "states_at_fermi_level_per_eV_per_atom": 0.5, "unenhanced_sommerfeld_coefficient_mJ_per_K2_per_mol_of_atoms": 1.19, "density_g_per_cm3": 5.44, "volume_Å3_per_atom": 13.08, "magnetic_order": "ferromagnetic", "kind_of_order_is_decided_in_this_method": true, "net_moment_μB_per_formula_unit": 13.45, "dimensions_of_bonding": 3, "is_polar": false, "nearest_neighbours_Å": {"Fe–Fe": 2.49, "Mn–Al": 2.53, "Al–Al": 2.57, "Fe–Al": 2.58}, "neighbours": {"Mn": "7 Al (3 at 2.53, 1 at 2.54 and 3 at 2.60 Å) and 4 Fe (1 at 2.54 and 3 at 2.92 Å)", "Fe1": "8 Al (6 at 2.58 and 2 at 2.60 Å) and 6 Mn at 2.92 Å", "Fe2": "3 Fe at 2.49 Å, 1 Mn at 2.54 Å and 7 Al (3 at 2.61, 1 at 2.68 and 3 at 2.89 Å)", "Al1": "4 Al (1 at 2.57 and 3 at 2.95 Å), 7 Fe (1 at 2.60, 3 at 2.61 and 3 at 2.89 Å) and 3 Mn at 2.60 Å", "Al2": "4 Mn (3 at 2.53 and 1 at 2.54 Å), 4 Fe (3 at 2.58 and 1 at 2.68 Å) and 6 Al (3 at 2.95 and 3 at 3.01 Å)"}, "lowest_mixture_of_other_formulas": [{"formula": "MnFeAl2", "space_group": "I4/mmm", "share_of_atoms": 0.444, "formation_energy_eV_per_atom": -0.291, "structure_is_from": "our own calculations"}, {"formula": "Fe2Al", "space_group": "P-3m1", "share_of_atoms": 0.333, "formation_energy_eV_per_atom": -0.227, "structure_is_from": "Alexandria"}, {"formula": "MnAl", "space_group": "P4/mmm", "share_of_atoms": 0.222, "formation_energy_eV_per_atom": -0.324, "structure_is_from": "the Materials Project"}], "energy_above_that_mixture_meV_per_atom": 49}, "structure": {"cell": {"a": 4.184, "c": 7.763}, "sites": [["Mn", "2d", "1/3", "2/3", 0.2116], ["Fe", "1a", 0, 0, 0], ["Fe", "2d", "1/3", "2/3", 0.5384], ["Al", "2c", 0, 0, 0.3345], ["Al", "2d", "1/3", "2/3", 0.8839]], "relaxed_in": "r²SCAN", "before_relaxation": {"source": "a calculated one from the Alexandria database", "space_group": "P-3m1", "cell": {"a": 4.15, "c": 7.666}, "sites": [["Mn", "2d", "1/3", "2/3", 0.2156], ["Fe", "1a", 0, 0, 0], ["Fe", "2d", "1/3", "2/3", 0.5397], ["Al", "2c", 0, 0, 0.3297], ["Al", "2d", "1/3", "2/3", 0.8885]]}}, "run_times": {"relaxation_and_ground_state": ["The learned potential PET-OMat, first guess at the structure, which DFT may not use (9 atoms): 8 s on 4 vCPUs (AMD EPYC).", "r²SCAN single point, 19 runs (spin-polarised): from 6 s (9 atoms, 375 k-points, light settings) to 32 s (18 atoms, 225 k-points, light settings) on 4 vCPUs, summing to 5.8 min.", "r²SCAN single point, 10 runs (spin-polarised): from 5 s (18 atoms, 48 k-points) to 92 s (36 atoms, 144 k-points, light settings) on 16 vCPUs (AMD EPYC), summing to 3.2 min.", "r²SCAN single point (36 atoms, 200 k-points, spin-polarised): 4 s on one H100 GPU.", "r²SCAN relaxation, 6 runs (spin-polarised): from 11 s (9 atoms, 405 k-points, 9 steps) to 43 s (36 atoms, 90 k-points, 9 steps) on 16 vCPUs, summing to 2.7 min.", "r²SCAN relaxation (18 atoms, 200 k-points, spin-polarised, 15 steps): 8 s on one H100 GPU.", "r²SCAN single point, 2 runs (spin-polarised, light settings): 85 s (9 atoms, 288 k-points) and 10 min (18 atoms, 225 k-points) on 4 vCPUs (Intel Xeon Platinum 8259CL).", "r²SCAN single point (18 atoms, 384 k-points, spin-polarised): 13 s on one H100 GPU.", "r²SCAN single point with band energies (9 atoms, 972 k-points, bands at 238 k-points, spin-polarised): 3 s on one H100 GPU.", "Together these used 2.8 vCPU-hours and 28 s of an H100."]}}